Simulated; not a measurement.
{"formula": "AuCr2S4", "space_group": "Fd-3m", "property": "relaxed structure and formation energy", "method": {"name": "r²SCAN", "program": "dft", "known_error": "On magnetic metals in our tests, it missed measured formation enthalpies by 0.08 eV per atom and volumes by 2% on average. Its competing phases and elements may have used one too. Put on one zero, their energies agreed within 0.13 meV per atom in nine of ten, but about one magnetic run in fifty ended in another state."}, "notes": ["A learned potential took the relaxation's first steps, and DFT finished it. No distortion of lower symmetry was looked for, except any that an order of spins or orbitals brings, so the crystal may be unstable against one.", "The values with spin–orbit coupling rest on a further run, with no atom moved and the spins started along c. All the others leave it out.", "The hull is built from a list of measured and predicted phases of these elements, in the same method. Most of those were relaxed by a learned potential and then loosely by DFT, which in a few left the potential's cell as it was.", "In our tests the cohesive energies of 22 transition metals missed by 0.4 eV per atom on average, and a compound carries its elements' errors in proportion.", "The states at the Fermi level are averaged over about 0.1 eV.", "The formation energy is relative to fcc Au, antiferromagnetic bcc Cr and orthorhombic S₈.", "Our list of phases has no other structure of this formula, so none was compared.", "Without a U, r²SCAN can turn an insulating sulfide or selenide with moments into a metal, as r²SCAN did GaV₄S₈ in our tests, though most such metals had no gap in HSE06 either.", "r²SCAN can give a metal moments that are too large, or that the real one lacks, and can choose the wrong order."], "structure": {"origin_choice": 2, "cell": {"a": 10.095}, "sites": [["Au", "8a", 0.125, 0.125, 0.125], ["Cr", "16d", 0.5, 0.5, 0.5], ["S", "32e", 0.2633, 0.2633, 0.2633]], "relaxed_in": "r²SCAN", "before_relaxation": {"source": "a guess, made by putting other elements into another crystal's structure, and relaxing or resizing it with learned potentials", "space_group": "Fd-3m", "origin_choice": 2, "cell": {"a": 10.09}, "sites": [["Au", "8a", 0.125, 0.125, 0.125], ["Cr", "16d", 0.5, 0.5, 0.5], ["S", "32e", 0.2631, 0.2631, 0.2631]]}}, "values": {"formation_energy_eV_per_atom": -0.747, "energy_above_hull_meV_per_atom": 58, "cohesive_energy_eV_per_atom": 3.92, "band_gap_eV": 0.0, "states_at_fermi_level_per_eV_per_atom": 0.36, "unenhanced_sommerfeld_coefficient_mJ_per_K2_per_mol_of_atoms": 0.86, "density_g_per_cm3": 5.54, "volume_Å3_per_atom": 18.37, "magnetic_order": "ferromagnetic", "kind_of_order_is_decided_in_this_method": true, "net_moment_μB_per_formula_unit": 5.22, "formation_energy_with_spin_orbit_eV_per_atom": -0.749, "band_gap_with_spin_orbit_eV": 0.0, "states_at_fermi_level_with_spin_orbit_per_eV_per_atom": 0.37, "dimensions_of_bonding": 3, "is_polar": false, "nearest_neighbours_Å": {"Cr–S": 2.4, "Au–S": 2.42}, "neighbours": {"Au": "4 S at 2.42 Å [AuS₄ tetrahedron]", "Cr": "6 S at 2.40 Å [CrS₆ octahedron, angles 83 to 97°]", "S": "3 Cr at 2.40 Å and 1 Au at 2.42 Å"}, "shortest_distances_of_other_pairs_Å": {"Cr–Cr": 3.57}, "lowest_mixture_of_other_formulas": [{"formula": "AuCrS2", "space_group": "R-3m", "share_of_atoms": 0.571, "formation_energy_eV_per_atom": -0.756}, {"formula": "Cr2S3", "space_group": "R-3", "share_of_atoms": 0.357, "formation_energy_eV_per_atom": -1.044, "structure_is_from": "the Materials Project"}, {"formula": "S", "share_of_atoms": 0.071}], "energy_above_that_mixture_meV_per_atom": 58}, "notes_on_the_results": {"notes": ["Through its 4 S, Au shares corners with 12 Cr. Through its 6 S, Cr shares edges with 6 Cr, and corners with 6 Au.", "The relaxed crystal is itself among the listed phases, one built by analogy with a form of AgCr₂S₄."]}, "run_times": {"relaxation_and_ground_state": ["The learned potential PET-OMat, first guess at the structure, which DFT may not use (14 atoms): 6 s on 4 vCPUs (Intel Xeon).", "r²SCAN single point, 4 runs (14 atoms): from 8 s (4×4×4 k-mesh, spin-polarised) to 22 s (7×7×7 k-mesh, spin-polarised) on 4 vCPUs (AMD EPYC), summing to 50 s.", "r²SCAN single point, 5 runs (spin-polarised): from 11 s (14 atoms, 6×6×6 k-mesh, light settings) to 30 s (28 atoms, 108 k-points, light settings) on 16 vCPUs (AMD EPYC), summing to 2.0 min.", "r²SCAN relaxation, 2 runs (spin-polarised): 11 s (14 atoms, 6×6×6 k-mesh, 4 steps) and 46 s (28 atoms, 108 k-points, 6 steps) on 16 vCPUs (AMD EPYC).", "r²SCAN single point with band energies (14 atoms, 7×7×7 k-mesh, bands at 47 k-points, spin-polarised): 12 s on 16 vCPUs (AMD EPYC).", "r²SCAN single point with density of states (14 atoms, 4×4×4 k-mesh, 8×8×8 k-mesh for the density of states, spin-polarised): 7 s on 16 vCPUs (AMD EPYC).", "r²SCAN+SOC single point with density of states (14 atoms, 4×4×4 k-mesh, 8×8×8 k-mesh for the density of states): 97 s on 16 vCPUs (AMD EPYC).", "Together these used 82 vCPU-minutes."]}}